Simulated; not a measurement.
{"formula": "Y6CS2", "space_group": "C2/m", "property": "magnetic moments under pressure", "method": {"name": "r²SCAN+rVV10, from cells of slightly less and more volume with the shape and atoms relaxed, at 0 K", "program": "dft", "known_error": "In our tests of r²SCAN on three strongly magnetic metals, the net moment's fall with pressure was within 12% of the measured one in two of them, but three times too small in YFe₂, and in 29 crystals whose d ln m/d ln V was 1 or more, another meta-GGA found no magnetic order in half, and typically differed by a factor of two in the rest."}, "notes": ["Its molecules, chains or layers are only weakly bound to one another, so the modulus, and any slope per GPa, is rough.", "The remaining notes are on the crystal's structure and ground state.", "r²SCAN+rVV10 can give a metal moments that are too large, or that the real one lacks, and can choose the wrong order."], "caution": "The crystal's structure or ground state is in some doubt; see the notes after the results.", "structure": {"cell": {"a": 16.088, "b": 3.741, "c": 7.641, "beta": 102.74}, "sites": [["Y", "4i", 0.1573, 0, 0.0702], ["Y", "4i", 0.1598, 0, 0.5837], ["Y", "4i", 0.4956, 0, 0.2185], ["C", "2a", 0, 0, 0], ["S", "4i", 0.3318, 0, 0.6677]], "relaxed_in": "r²SCAN+rVV10", "starting_structure": "a calculated one from the Alexandria database"}, "values": {"log_moment_slope_with_log_volume": 1.32, "hydrostatic_bulk_modulus_GPa": 62.4}, "ground_state": {"method": "r²SCAN+rVV10", "program": "dft", "energy_above_hull_meV_per_atom": 96, "magnetic_order": "ferromagnetic", "kind_of_order_is_decided_in_this_method": false}, "notes_on_the_results": {"notes": ["With 2% less and more volume (steps of 0.02 in ln V), and the shape and atoms relaxed, in the same magnetic order, the pressure changes by +1.29 and −1.21 GPa, which is a bulk modulus of 62.4 GPa. Each 1% of volume changes a by 0.38%, b by 0.29% and c by 0.34%, and the angles too.", "The integral of the spin density's size, which is 0.30 μB per atom, changes by −2.53% when squeezed and by +2.73% when stretched, so d ln m/d ln V is 1.32. The net moment changes by −0.578 and +0.101 μB per formula unit.", "The remaining notes are on the crystal's structure and ground state.", "The magnetic order is undecided, since no other order was obtained on this structure.", "A distortion to a lower symmetry shifts atoms by up to 0.01 Å, which is averaged out in the structure that is given."]}, "run_times": {"this_property": ["r²SCAN+rVV10 relaxation in a fixed cell, 9 runs (9 atoms, 450 k-points, spin-polarised): from 1.9 min (3 steps) to 7.3 min (5 steps) on 16 vCPUs (Intel Xeon), summing to 34 min."]}}